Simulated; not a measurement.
{"formula": "Hf3N4", "space_group": "I-43d", "property": "the elastic constants, and the bulk, shear and Young's moduli", "method": {"name": "small strains, starting from the crystal as relaxed in BEEF-vdW", "program": "VASP 6.6.1", "run_in": "BEEF-vdW", "as_run": ["VASP strained the relaxed crystal, in BEEF-vdW."], "in_general": "The cell is strained slightly along each independent direction, its atoms are relaxed, and the elastic constants are read from the stresses, in the ground state's own method and magnetic order. The moduli are Hill's means for a dense polycrystal at 0 K. They say how a perfect crystal gives at first, and nothing of when it yields or breaks. Our DFT code, VASP or ABINIT gives the forces and stresses, and our own scripts fit the constants to them. Outside our DFT code they also relax the atoms, and they correct VASP's stress for its cutoff."}, "notes": ["VASP strained the relaxed crystal, in BEEF-vdW."], "values": {"bulk_modulus_in_GPa": 206, "shear_modulus_in_GPa": 116, "Young's_modulus_in_GPa": 292}, "structure": {"cell": {"a": 6.738}, "sites": [["Hf", "12a", 0.375, 0, 0.25], ["N", "16c", 0.0661, 0.0661, 0.0661]], "relaxed_in": "BEEF-vdW", "starting_structure": "a measured one from the Crystallography Open Database"}, "notes_on_the_results": {"notes": ["Elastic constants in GPa (atoms relaxed under strains of about 1%): C₁₁ = 383, C₁₂ = 117, C₄₄ = 105.", "A polycrystal, by Hill's mean: bulk modulus 206 GPa, shear modulus 116 GPa, Young's modulus 292 GPa, Poisson's ratio 0.26."]}, "run_times": {"this_calculation": ["The learned potential PET-OMat, finite-difference Hessian to precondition DFT's relaxation, 3 runs (14 atoms): 8 to 10 s each on 4 vCPUs (AMD EPYC), summing to 27 s.", "VASP, BEEF-vdW relaxation in a fixed cell for the elastic constants, 3 runs (14 atoms, 5×5×5 k-mesh): from 74 s (2 steps) to 5.2 min (3 steps) on 16 vCPUs (AMD EPYC), summing to 9.3 min.", "Together these used 2.5 vCPU-hours."]}}